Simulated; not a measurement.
{"formula": "ZrGeTe4", "space_group": "Cmc2_1", "property": "relaxed structure and ground state", "method": {"name": "r²SCAN+D4", "program": "dft", "in_general": "The crystal is relaxed with density functional theory in a plane-wave PAW code, using r²SCAN+D4, with spin. That is r²SCAN, a meta-GGA functional, with the D4 correction for dispersion forces. DFT starts from a learned potential's guess (PET-MAD or PET-OMat) where that lies near the starting structure, and from the starting structure too where the guess goes far. A few collinear magnetic orders are tried wherever a moment survives, and the relaxation keeps the starting symmetry unless such an order lowers it. All this is at 0 K, for perfectly ordered crystals, without zero-point energy, spin–orbit coupling or a Hubbard U. D4 adds an attraction between pairs of atoms, whose strength goes by their elements, their numbers of neighbours and their estimated charges, and a term for triples. For many elements the pairs' strength can change abruptly with the number of neighbours, which put steps of up to 40 meV per atom in the energies of their measured crystals as we scaled the cells. Such steps turned up with Be, Na, Mg, K, Ca, Cr, Mn, Fe, Co, Ni, Rb, Sr, Tc, Ru, Pd, In, Sn, Cs, Ba, Eu, Re, Os, Tl and Pb, though seldom with some of them. Smaller ones, of up to about 7 meV per atom, also turned up with some of the other elements, most often Mo and W.", "caveats": ["Spin–orbit coupling, which is left out, may narrow or close this gap. In our tests on 257 tellurides, pooled over methods from PBE and r²SCAN to hybrids and G₀W₀, it took 0.2 eV off the gap in the median, and up to 0.6."]}, "structure": {"cell": {"a": 4.013, "b": 16.37, "c": 11.098}, "sites": [["Zr", "4a", 0, 0.1537, 0], ["Ge", "4a", 0, 0.2714, 0.1913], ["Te", "4a", 0, 0.1222, 0.7263], ["Te", "4a", 0, 0.2225, 0.4232], ["Te", "4a", 0, 0.3986, 0.6851], ["Te", "4a", 0, 0.4791, 0.4694]], "relaxed_in": "r²SCAN+D4", "starting_structure": "a measured one from the Crystallography Open Database", "before_relaxation": {"space_group": "Cmc2_1", "cell": {"a": 3.979, "b": 15.93, "c": 10.996}, "sites": [["Zr", "4a", 0, 0.1516, 0], ["Ge", "4a", 0, 0.2722, 0.1904], ["Te", "4a", 0, 0.1187, 0.7267], ["Te", "4a", 0, 0.221, 0.4236], ["Te", "4a", 0, 0.4, 0.6875], ["Te", "4a", 0, 0.4846, 0.4709]]}}, "values": {"volume_Å3_per_atom": 30.38, "density_g_per_cm3": 6.14, "formation_energy_eV_per_atom": -0.602, "band_gap_eV": 0.52, "least_direct_gap_eV": 0.62, "magnetic_order": "none"}, "measured": ["Measured at 150 K: a = 3.979 Å, b = 15.930 Å and c = 10.996 Å (Lee et al., Acta Crystallographica E, 2007; COD 2215468). The relaxed volume is 4.6% larger. In the measured cell, the relaxed fractional coordinates put every atom within 0.09 Å of its measured place."], "notes_on_the_results": {"notes": ["Relaxed ZrGeTe₄: space group Cmc2_1, 12 atoms in the primitive cell, 30.38 Å³ per atom, 6.14 g/cm³", "Neighbours: Zr has 1 Ge at 2.87 Å and 7 Te (4 at 2.98, 2 at 3.00 and 1 at 3.08 Å). Ge has 5 Te (3 at 2.69 and 2 at 3.43 Å) and 1 Zr at 2.87 Å [2 more Te at 3.59 Å]. Te1 has 2 Ge at 2.69 Å (97° apart) and 1 Zr at 3.08 Å. Te2 has 1 Ge at 2.69 Å and 2 Zr at 2.98 Å. Te3 has 1 Te at 2.73 Å, 2 Zr at 3.00 Å and 2 Ge at 3.43 Å. Te4 has 1 Te at 2.73 Å and 2 Zr at 2.98 Å.", "The strongest bonds, judged by their lengths, form layers, and the shortest contact between those is Te–Te at 3.74 Å.", "DFT ends in this structure both from the starting structure and from a learned potential's guess.", "Formation energy: −0.602 eV per atom, from ω-Zr (space group P6/mmm; r²SCAN+D4 puts this form 13 meV per atom lower than hcp Zr), Ge (space group Fd-3m) and trigonal Te (space group P3_121).", "Magnetism: no moments survive from a start with parallel spins.", "Band gap (r²SCAN+D4): 0.52 eV, indirect, from the zone-boundary point k = (0, 1, 0) to the zone-boundary point k = (0, 0, 0.5). The least direct gap is 0.62 eV, at the zone-boundary point k = (0, 1, 0). Spin–orbit coupling, which is left out, may narrow or close this gap. In our tests on 257 tellurides, pooled over methods from PBE and r²SCAN to hybrids and G₀W₀, it took 0.2 eV off the gap in the median, and up to 0.6. Here k is in the reciprocal axes of the conventional cell."]}, "run_times": {"this_calculation": ["r²SCAN+D4 single point, 4 runs (12 atoms): from 17 s (24 k-points, spin-polarised) to 66 s (160 k-points) on 4 vCPUs, summing to 2.9 min.", "r²SCAN+D4 relaxation, 3 runs (12 atoms): from 19 s (120 k-points, 2 steps) to 1.7 min (81 k-points, 8 steps) on 4 vCPUs, summing to 2.4 min.", "r²SCAN+D4 relaxation (12 atoms, 24 k-points, 7 steps): 4 s on one H100 GPU.", "r²SCAN+D4 single point with band energies, 2 runs (12 atoms, 81 k-points): 33 s (bands at 18 k-points) and 52 s (bands at 100 k-points) on 4 vCPUs.", "Together these used 27 vCPU-minutes and 4 s of an H100."]}}